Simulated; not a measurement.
{"formula": "Sr2YbMoO6", "space_group": "P2_1/c", "property": "core-level shift in X-ray photoemission", "of": {"line": "O 1s", "reference": "IrO₂, in space group 136"}, "method": {"name": "r²SCAN without a U or spin–orbit coupling, with a core electron taken out of one atom in a supercell of 40 atoms, and the valence electrons relaxed (ΔSCF). Our own script subtracts the reference crystal's result", "program": "VASP 6.6.1", "known_error": "Our only tests on magnets were ten lines of Fe, Co, Ni, NiO, Co₃Sn₂S₂, CuBi₂O₄ and VN (to which r²SCAN gives moments), of which divalent Cu's lay 1.5 eV below the measured one, and the others from 0.7 below to 0.4 above, while in ionic oxides without moments most lines were about 1 eV too high."}, "notes": ["A positive shift is a higher binding energy than the reference's. The initial-state part is from the level's depth in the ground state, and the screening part is positive where the hole is screened less well than in the reference. Satellites, vibrations and surfaces are left out.", "The level's depth is from the crystal's own cell, and the screening part from two runs of the supercell with the same settings, with the hole and without. There the hole's atom is a species of its own, and the others may have softer PAW files.", "The reference was calculated at its measured structure.", "The remaining notes are on the crystal's structure and ground state.", "r²SCAN binds trivalent Yb too weakly, by about 0.6 eV for each Yb atom beyond its usual error, and divalent YbCl₂ by 0.4, in our tests against measurement. It also puts Yb's filled 4f levels too high, which narrows the gap of a compound of divalent Yb or closes it.", "Beside the open 4f shell of trivalent Ce, Eu or Yb, the gap in r²SCAN+U usually opens at the 4f levels, and was 4 to 8 times too narrow in our tests on five oxides.", "r²SCAN+U can choose the wrong magnetic order, or give one to a crystal that really has none."], "caution": "Some of these results are doubtful; see the notes after them.", "values": {"binding_energy_shift_eV": null, "counted_from": "the Fermi level", "reference_counted_from": "the Fermi level"}, "structure": {"cell": {"a": 5.761, "b": 5.788, "c": 9.974, "beta": 124.74}, "sites": [["Sr", "4e", 0.2569, 0.0343, 0.752], ["Yb", "2a", 0, 0, 0], ["Mo", "2d", 0.5, 0, 0.5], ["O", "4e", 0.1894, 0.0174, 0.2632], ["O", "4e", 0.2681, 0.694, 0.0354], ["O", "4e", 0.3421, 0.2229, 0.0401]], "relaxed_in": "r²SCAN+U (U = 2.7 eV on Mo)", "starting_structure": "a calculated one from the Open Quantum Materials Database"}, "ground_state": {"method": "r²SCAN+U", "program": "our DFT code", "energy_above_hull_meV_per_atom": 0, "magnetic_order": "ferrimagnetic"}, "notes_on_the_results": {"notes": ["Without any hole, VASP's electrons ended with other moments or a much narrower gap, and so not in the crystal's own state. These numbers are that other state's, and aren't counted as this crystal's values.", "These are the figures that aren't counted. O1: 529.42 eV, which is 0.58 lower than in IrO₂: −1.15 from the level's depth in the ground state, and +0.57 from the screening of the hole. O2: 529.73 eV, which is 0.27 lower than in IrO₂: −0.82 from the level's depth in the ground state, and +0.55 from the screening of the hole. O3: 529.42 eV, which is 0.58 lower than in IrO₂: −1.15 from the level's depth in the ground state, and +0.56 from the screening of the hole. Their mean over the atoms is 529.52 eV, which is 0.48 lower than in IrO₂: −1.04 from the level's depth in the ground state, and +0.56 from the screening of the hole.", "The spins were started in the crystal's ferrimagnetic order, but without its U. The reference, IrO₂, is calculated with no moments allowed, so any shift includes what the moments themselves do.", "With Yb's 4f electrons held in the core, the supercell has too few states at the Fermi level to take the hole's electron, so it is left charged, with no correction for that. The energies may be too low by up to about 1 eV.", "Its ground state has a gap, but any that it has in VASP's r²SCAN is too narrow to be told from none on this mesh, so it is treated as a metal.", "The f states of Yb are treated as ordinary bands, without spin–orbit coupling or a correction for their correlation. If they lie at the Fermi level, both the hole's screening and the energy, which is counted from there, are less sure than usual. This treatment puts Yb's 4f level so high that some semiconductors with Yb come out as metals. For the hole's screening alone, Yb is taken as divalent, with its 4f electrons held in the core.", "The remaining notes are on the crystal's structure and ground state.", "A further run with spin–orbit coupling ended with markedly other moments than the ground state's, which may or may not be the coupling's doing."]}, "run_times": {"this_property": ["VASP, r²SCAN ground state with its core levels, 2 runs: 61 s (6 atoms, 1,408 k-points) and 5.6 h (20 atoms, 192 k-points, spin-polarised) on 16 vCPUs (AMD EPYC).", "VASP, r²SCAN ΔSCF core-level binding energy from a ground state and a core-hole run, 7 runs: from 12 min to 25 min (both of those: 40 atoms, 45 k-points, spin-polarised) on 16 vCPUs, summing to 2.1 h.", "Together these used 123 vCPU-hours.", "Its runs, timed or not, include those on its reference."]}}